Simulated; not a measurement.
{"film": "amorphous Ga–Zn oxide (Ga:Zn = 1:1)", "defect": "two H in an oxygen vacancy", "series": "Pairs of H in oxygen vacancies in amorphous Ga–Zn oxide (Ga:Zn = 1:1), from site to site", "method": "Plane-wave PAW DFT in our DFT code, at the one k-point (¼, ¼, ¼) and at the film's own fixed lattice. r²SCAN found the structures, with the middle of a smooth cutoff at 330 eV in the searches and then at 540 eV. HSE06, DD-PBE0 and HISS are single points at those structures, at 510 eV. DD-PBE0 has 1/ε∞ = 0.306 of exact exchange, by the film's calculated ε∞, and HISS is a double range-separated hybrid. An even number of electrons was relaxed without spin, and then tested for a lower magnetic state in r²SCAN, but in the hybrids only at saddles with a narrow gap. \"HSE06, relaxed\" is no single point, but has each structure converged again in HSE06. At each charge DFT relaxed starting structures about the site, and for a full shell that stayed there a learned potential proposed more. The lowest form at the site was taken, which needn't be the lowest in the cell. Where hops were searched, it then settled, step by step, into any lower minimum that it reaches with its electrons kept, either over less than 0.2 eV or, if that minimum is no hop away, by a way no higher than its lowest hop. Values are for the settled form unless they say otherwise. At charge 0 only forms with both H on metals were searched, and others may lie lower. At +2, which was searched less widely, the pair is H₂, or one H on metal with a hydroxyl near it. A formation energy has the Fermi level at the conduction edge, counts O from ½O₂ and H from ½H₂ at rest, and has Kumagai and Oba's correction for a charge's images. A level (q/q′) is the Fermi level at which those charges tie. Levels are counted from the same method's conduction edge in the perfect cell, with its atoms at rest, so a negative one is in the gap and a positive one in the band. That edge is at Γ, from a 2×2×2 mesh. Electrons that spread over more than a quarter of the atoms are the band's, and give no value. Atoms' shares and charges, lengths and harmonic wavenumbers are r²SCAN's. A free energy adds the ideal gas and three modes for each atom that comes or goes, and no other change in the film's vibrations or edges. To see whether the glass itself had relaxed, each full shell's form was undone, with any missing O put back in the best of up to 25 holes. A form one hop away wasn't, and may include such a gain. It's the end of one of the lowest few hops, and others may end lower. In, Ga and Zn count as bonded to O within 2.65, 2.35 and 2.5 Å, and to H within 2.45, 2.2 and 2.25. A bond to O is broken or made if it passes that by 0.15 Å on both sides. Coordinates are in Å from the O, the vacant site, the H or the middle of two H.", "film's_making": "The film is modelled by 8 cubic, periodic and stoichiometric cells of 162 atoms, with no surface and no hydrogen of their own. A learned potential cooled each from a melt, at 10 K/ps from 1,900 to 700 K, at no pressure. r²SCAN relaxed the cells to zero pressure, though a cube keeps a shear stress of about 1 GPa, and aged them: it put a vacancy (neutral, and +2) or a proton at each O, or a hydride beside each metal atom, relaxed, undid that and relaxed again, and kept any form that was over 0.04 eV lower with no O–O or metal–metal bond. A wider search can still find lower ones. A sputtered or ALD film isn't made so, and its structure may differ.", "known_errors": "At 34 sites r²SCAN's search was repeated with twice the effort and another seed. Of their 60 forms, 49 kept their energy within 0.05 eV. Seven came out lower, by up to 0.4 eV (about 30% of r²SCAN's gap), and four higher, by up to 0.75. Forms in five compositions were relaxed again in cells eight times as large, in r²SCAN at the lower cutoff and with no new search. Some bare vacancies then gave their electrons to the band, and fell by 0.4 to 1.5 eV (30% of r²SCAN's gap or more), so the small cell can hold forms that a film wouldn't. They were all three neutral ones whose filled level lay within 0.3 eV of the conduction edge, three of 13 from there to 0.7, and seven of nine at +1 within 0.6, but none of 13 deeper forms. With electrons kept at the defect, 39 levels moved by 0.05 eV (root mean square; 4% of that gap), and 81 formation energies by 0.06, but 20 others, in which more than five atoms move over 0.5 Å, by 0.18 (15%). At the same structures, 16 r²SCAN levels differed in VASP by 0.04 eV, and 40 formation energies by 0.07 (root mean squares; 3 and 5% of the gap). From each method's conduction edge, 29 levels lay on average 0.57 eV higher in r²SCAN than in the RPA with G₀W₀'s edge, and 0.40 higher in HSE06 (19 and 14% of G₀W₀'s gap). DD-PBE0's and HISS's differed from the RPA's by 2 and 5% of it (root mean squares), though their gaps are 17% wider.", "lab_check": "We found no measured thermodynamic level or formation energy of this defect in an amorphous film, so those and their trends with composition are unchecked. HSE06's gap of amorphous InGaZnO₄ is 21% under measured ones, and DD-PBE0's and HISS's are 8 to 9% over.", "cell": {"atoms": "Ga36 Zn36 O90", "side_Å": 12.65, "film's_density_g/cm³": 5.17}, "site": "cell 8, site 152 (Ga2Zn), an O that was chosen at random, apart from its cell's others", "that_O_in_the_perfect_film": {"its_metals_(and_how_many_O_each_has)": "Ga at 1.84 Å (4 O), Ga at 1.86 Å (4 O), Zn at 1.94 Å (4 O)", "Bader_charge_e": -1.32, "electron's_potential_energy_over_the_mean_at_O_eV": 0.06, "atoms_within_3.5_Å_xyz": "O 0.00 0.00 0.00; Ga -1.59 0.90 0.18; Ga 0.68 -0.45 -1.67; Zn 1.25 -0.47 1.41; O 2.58 0.74 0.80; O 1.65 -1.93 -1.31; O -1.89 1.64 -1.47; O -2.81 -0.30 0.74; O 1.72 1.00 -2.22; Zn 2.17 1.99 -0.59; O -1.56 2.20 1.48; O -0.55 -0.86 -2.98; O 1.59 -2.54 1.38; O 0.58 3.22 -0.39; O -0.81 -3.09 -0.89; Zn -2.16 0.10 -2.56; Ga 0.88 -3.34 -0.22"}, "cell's_gap_eV": {"r²SCAN": 1.34, "HSE06": 2.56, "DD-PBE0": 3.82, "HISS": 3.46, "HSE06, relaxed": 2.6}, "calculated_static_permittivity_in_the_correction": 10.8, "charges": [{"charge": "+2", "starting_structures": "31, of which 1 went to another place or bonding", "hydrogen_is": "one H on metal and a hydroxyl", "hydrogen": [{"nearest_O_Å": 2.783, "its_metals": "Ga at 1.60 Å (3 O), Zn at 1.77 Å (3 O)", "other_H_Å": 2.801, "Bader_charge_e": -0.41}, {"nearest_O_Å": 0.976, "next_O_Å": 2.13, "between_those_O_Å": 3.07, "nearest_O's_metals": "Ga at 1.95 Å (5 O), Zn at 2.07 Å (5 O)", "other_H_Å": 2.801, "Bader_charge_e": 0.6}], "from_the_chosen_site_Å": 1.03, "film's_change": {"furthest_move": "Zn by 1.22 Å", "move_over_0.5_Å": "1 Zn, 5 O and 1 Ga", "bonds_broken": "1 Ga–O and 2 Zn–O", "bonds_made": "2 Ga–O and 1 Zn–O"}, "atoms_within_3.5_Å_xyz": "H -1.05 0.33 0.87; H 1.05 -0.33 -0.87; O 0.59 -0.80 -1.59; O 1.59 1.17 0.54; Zn 0.22 1.04 1.88; Ga -2.21 1.15 0.15; O 0.71 -2.17 1.15; Ga -0.40 0.51 -2.63; O -1.77 1.56 -1.63; Ga -0.13 -2.98 -0.28; Zn 1.39 2.55 -0.80; O 0.95 1.84 -2.52; O -1.69 -2.62 -1.11; O 0.14 -0.22 3.38", "H's_wavenumbers_cm⁻¹": [3553, 1808, 1055, 941, 695, 581], "formation_energy_eV": {"r²SCAN": 3.13, "HSE06": 3.6, "DD-PBE0": 4.71, "HISS": 4.67, "HSE06, relaxed": 3.63}, "of_which_the_images'_correction_in_r²SCAN_eV": 0.55, "to_add_for_a_free_energy_eV": {"note": "Those two gases can't be in equilibrium together. In H₂, water sets a far lower potential for O, which wasn't calculated."}}, {"charge": "+1", "starting_structures": "2, of which 1 trapped their charge elsewhere in the film and 1 gave electrons to the conduction band", "no_form": "r²SCAN found none here, and the hybrids weren't tried."}, {"charge": "0", "starting_structures": "39", "hydrogen_is": "two H on metals", "hydrogen": [{"nearest_O_Å": 2.486, "its_metals": "Zn at 1.62 Å (3 O), Ga at 1.70 Å (3 O)", "other_H_Å": 2.077, "Bader_charge_e": -0.43}, {"nearest_O_Å": 2.509, "its_metals": "Ga at 1.57 Å (3 O), Ga at 1.85 Å (3 O)", "other_H_Å": 2.077, "Bader_charge_e": -0.46}], "from_the_chosen_site_Å": 0.6, "film's_change": {"furthest_move": "Zn by 1.27 Å", "move_over_0.5_Å": "1 Zn and 1 O", "bonds_broken": "1 Zn–O", "bonds_made": "1 Zn–O"}, "atoms_within_3.5_Å_xyz": "H -0.16 0.14 1.02; H 0.16 -0.14 -1.02; Ga -1.20 0.77 -0.17; Zn 1.30 0.54 1.58; Ga 0.96 -0.52 -2.30; O -2.55 -0.37 0.20; O -1.42 2.29 0.88; O 2.72 0.72 0.32; O -1.53 1.52 -1.85; Zn 2.47 1.92 -1.16; O 0.86 3.14 -0.85; Ga 0.13 3.26 0.89; O 1.90 -2.01 -1.95; O -0.55 -3.06 -1.37; O 1.91 -2.74 0.84; O 1.33 -0.76 3.10", "H's_wavenumbers_cm⁻¹": [2056, 1780, 896, 860, 643, 495], "formation_energy_eV": {"r²SCAN": 4.11, "HSE06": 4.07, "DD-PBE0": 4.1, "HISS": 4.25, "HSE06, relaxed": 4.07}, "a_lower_form_one_hop_away": {"hop": "from two H on metals to one H on metal and a hydroxyl", "barrier_in_r²SCAN_eV": 1.38, "formation_energy_eV": {"r²SCAN": 3.75, "HSE06": 3.68, "DD-PBE0": 3.74, "HISS": 3.99, "HSE06, relaxed": 3.67}}, "to_add_for_a_free_energy_eV": {"for its H, against 0.05 bar of H₂": {"100 °C": 0.65}, "note": "Those two gases can't be in equilibrium together. In H₂, water sets a far lower potential for O, which wasn't calculated."}}], "level_(+2/0)_from_the_conduction_edge_eV": {"r²SCAN": 0.49, "HSE06": 0.23, "DD-PBE0": -0.3, "HISS": -0.21, "HSE06, relaxed": 0.22}, "that_level_with_the_lower_forms_one_hop_away_eV": {"r²SCAN": 0.31, "HSE06": 0.04, "DD-PBE0": -0.48, "HISS": -0.34, "HSE06, relaxed": 0.02}, "stable_charge_at_the_conduction_edge,_before_any_hop": {"r²SCAN": "+2", "HSE06": "+2", "DD-PBE0": "0", "HISS": "0", "HSE06, relaxed": "+2"}, "those_methods_agree_on_it": false, "formation_energy_of_this_site's_vacancy_with_no_H,_before_any_settling_elsewhere,_by_charge_eV": {"+2": {"r²SCAN": 4.21, "HSE06": 4.58, "DD-PBE0": 5.71, "HISS": 5.63, "HSE06, relaxed": 4.6}, "0": {"r²SCAN": 3.55, "HSE06": 3.42, "DD-PBE0": 3.54, "HISS": 3.86, "HSE06, relaxed": 3.42}}, "energy_of_filling_it_from_H₂,_for_each_H,_with_electrons_at_the_conduction_edge_eV": {"from charge 0 to 0": {"r²SCAN": 0.28, "HSE06": 0.32, "DD-PBE0": 0.28, "HISS": 0.2, "HSE06, relaxed": 0.32}, "from charge +2 to 0": {"r²SCAN": -0.05, "HSE06": -0.26, "DD-PBE0": -0.8, "HISS": -0.69, "HSE06, relaxed": -0.27}}, "note_on_the_runs": "A run of rough relaxations has up to four, with the time of all and the steps of the longest.", "run_times": ["rough r²SCAN relaxations of a search, in our DFT code, 29 runs (162 to 163 atoms): 56 to 1,736 s each on 4 vCPUs (AMD EPYC, Intel Xeon).", "relaxations with a learned potential, and not DFT, 2 runs (163 atoms): 4 to 7 s each on one shared H100.", "r²SCAN relaxation and single point, in our DFT code, 5 runs (162 to 163 atoms): 171 to 1,087 s each on 8 vCPUs (AMD EPYC, Intel Xeon).", "single points in HSE06, DD-PBE0, HISS, with the search for lower states, in our DFT code, 3 runs (162 to 163 atoms): 38 to 40 s each on one H100.", "HSE06 relaxation and single point, in our DFT code, 3 runs (162 to 163 atoms): 22 to 28 s each on one H100.", "r²SCAN force constants by finite differences, in our DFT code, 3 runs (162 to 163 atoms): 182 to 1,525 s each on 8 vCPUs (AMD EPYC, Intel Xeon).", "the molecule O₂ in each method, in our DFT code (2 atoms): 79 s on one H200.", "the molecule H₂ in each method, in our DFT code (2 atoms): 50 s on one H200.", "single points in r²SCAN, HSE06, DD-PBE0, HISS, with the search for lower states, in our DFT code (162 atoms): 129 s on one H100.", "single points in HSE06, with the search for lower states, in our DFT code (162 atoms): 43 s on one H100."]}